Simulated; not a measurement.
{"formula": "AcRuTlH6", "space_group": "P3m1", "property": "relaxed structure and formation energy", "method": {"name": "r²SCAN", "program": "dft", "known_error": "On compounds other than oxides and halides in our tests, it missed measured formation enthalpies by 0.06 eV per atom and volumes by 1.6% on average."}, "notes": ["A learned potential took the relaxation's first steps, and DFT finished it. No distortion of lower symmetry was looked for, except any that an order of spins or orbitals brings, so the crystal may be unstable against one.", "The values with spin–orbit coupling rest on a further run, with no atom moved. All the others leave it out.", "The hull is built from a list of measured and predicted phases of these elements, in the same method. Most of those were relaxed by a learned potential and then loosely by DFT, which in a few left the potential's cell as it was.", "In our tests the cohesive energies of 22 transition metals missed by 0.4 eV per atom on average, and a compound carries its elements' errors in proportion.", "Without spin–orbit coupling, which lowers free atoms of Tl, Pb, Bi and Po, the cohesive energy is too high.", "The formation energy leaves out zero-point energy, which matters with so much hydrogen.", "A label such as H1 counts that element's sites, in the structure's order.", "The formation energy is relative to fcc Ac, hcp Ru, hcp Tl and H₂ molecules.", "Our list of phases has no other structure of this formula, so none was compared.", "Actinium has no stable isotope, so this crystal is radioactive.", "The gap in r²SCAN is typically 20 to 30% too narrow, by our tests."], "structure": {"cell": {"a": 5.054, "c": 4.745}, "sites": [["Ac", "1a", 0, 0, 0], ["Ru", "1b", "1/3", "2/3", 0.3208], ["Tl", "1c", "2/3", "1/3", 0.5859], ["H", "3d", 0.1643, 0.8357, 0.5084], ["H", "3d", 0.488, 0.512, 0.1082]], "relaxed_in": "r²SCAN", "before_relaxation": {"source": "a calculated one from the Alexandria database", "space_group": "P3m1", "cell": {"a": 5.036, "c": 4.696}, "sites": [["Ac", "1a", 0, 0, 0], ["Ru", "1b", "1/3", "2/3", 0.3239], ["Tl", "1c", "2/3", "1/3", 0.5894], ["H", "3d", 0.1601, 0.8399, 0.5082], ["H", "3d", 0.4882, 0.5118, 0.1045]]}}, "values": {"formation_energy_eV_per_atom": -0.361, "energy_above_hull_meV_per_atom": 0, "cohesive_energy_eV_per_atom": 3.24, "band_gap_eV": 2.05, "gap_is_direct": false, "least_direct_gap_eV": 2.16, "density_g_per_cm3": 8.52, "volume_Å3_per_atom": 11.66, "magnetic_order": "none", "formation_energy_with_spin_orbit_eV_per_atom": -0.351, "band_gap_with_spin_orbit_eV": 2.02, "least_direct_gap_with_spin_orbit_eV": 2.03, "dimensions_of_bonding": 3, "is_polar": true, "nearest_neighbours_Å": {"Ru–H": 1.69, "Tl–H": 2.55, "Ac–H": 2.58}, "neighbours": {"Ac": "12 H (6 at 2.58, 3 at 2.74 and 3 at 2.81 Å), 3 Ru at 3.29 Å and 3 Tl at 3.52 Å [distorted AcH₁₂ anticuboctahedron]", "Ru": "6 H (3 at 1.69 and 3 at 1.73 Å), 3 Tl at 3.18 Å and 3 Ac at 3.29 Å [RuH₆ octahedron, angles 88 to 96°]", "Tl": "12 H (6 at 2.55, 3 at 2.75 and 3 at 2.93 Å), 3 Ru at 3.18 Å and 3 Ac at 3.52 Å [distorted TlH₁₂ anticuboctahedron]", "H1": "1 Ru at 1.73 Å, 2 Tl at 2.55 Å and 2 Ac at 2.74 and 2.81 Å", "H2": "1 Ru at 1.69 Å, 2 Ac at 2.58 Å and 2 Tl at 2.75 and 2.93 Å"}, "lowest_mixture_of_other_formulas": [{"formula": "AcRuH5", "space_group": "Immm", "share_of_atoms": 0.778, "formation_energy_eV_per_atom": -0.461, "structure_is_from": "Alexandria"}, {"formula": "H2", "share_of_atoms": 0.111}, {"formula": "Tl", "share_of_atoms": 0.111}], "energy_above_that_mixture_meV_per_atom": -2}, "notes_on_the_results": {"notes": ["Through its 12 H, Ac shares faces with 2 Ac, 3 Ru and 6 Tl, and corners with 6 Ac and 3 Ru. Through its 6 H, Ru shares faces with 3 Ac and 3 Tl, and corners with 3 Ac and 3 Tl. Through its 12 H, Tl shares faces with 6 Ac, 3 Ru and 2 Tl, and corners with 3 Ru and 6 Tl.", "No moments survive from a start with parallel spins.", "The band gap is indirect, from K to a point near k = (0.42, 0, 0.2). The least direct gap lies at K. Here k is in the reciprocal axes of the conventional cell."]}, "run_times": {"relaxation_and_ground_state": ["The learned potential PET-MAD, first guess at the structure, which DFT may not use (9 atoms): 12 s on 4 vCPUs (AMD EPYC).", "r²SCAN single point, 3 runs (9 atoms): from 6 s (80 k-points) to 29 s (5×5×5 k-mesh, spin-polarised) on 4 vCPUs (Intel Xeon), summing to 52 s.", "r²SCAN relaxation (9 atoms, 5×5×5 k-mesh, 6 steps): 47 s on 4 vCPUs (Intel Xeon).", "r²SCAN single point with band energies, 3 runs (9 atoms, 5×5×5 k-mesh): from 13 s (bands at 15 k-points) to 24 s (bands at 95 k-points) on 4 vCPUs (Intel Xeon), summing to 55 s.", "r²SCAN+SOC single point with band energies (9 atoms, 80 k-points, bands at 11 k-points): 30 s on 4 vCPUs (Intel Xeon).", "Together these used 13 vCPU-minutes."]}}